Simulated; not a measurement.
{"formula": "FeCo7Ni2", "space_group": "P-1", "property": "magnetic ground state among collinear orders", "method": {"name": "r²SCAN", "program": "dft", "known_error": "On metals of V to Ni other than oxides and halides in our tests, it told rightly whether a magnet has a net moment or is an antiferromagnet in 82 of 96, made strong magnets' net moments 14% too large on average, and gave moments to 13 of 22 that have no magnetic order. Its competing phases and elements may have used any of our builds. Put on one zero, their energies agreed within 0.13 meV per atom in nine of ten, but about one magnetic run in fifty ended in another state."}, "notes": ["The moments are spins alone, and a site's is that within a sphere whose radius is about 0.4 of its atom's shortest bond.", "A label such as Co1 counts that element's sites, in the structure's order.", "Moments that are too large can reverse the polarisation's sign, as they do in iron.", "r²SCAN puts the magnetic metals Cr, Fe and Co too low in energy beside many of their compounds, so one that has been made can seem unstable, most of all where that element is among its competing phases.", "In our tests r²SCAN made most magnetic metals' net moments too large, a few by over half. A weak moment can be several times too large, and even a large one may not be real."], "caution": "Some of these results are doubtful; see the notes after them.", "structure": {"cell": {"a": 4.314, "b": 4.295, "c": 6.558, "alpha": 109.31, "beta": 102.88, "gamma": 99.27}, "sites": [["Fe", "1a", 0, 0, 0], ["Co", "1f", 0.5, 0, 0.5], ["Co", "2i", 0.1012, 0.2049, 0.6981], ["Co", "2i", 0.2022, 0.4029, 0.4046], ["Co", "2i", 0.3075, 0.6032, 0.102], ["Ni", "2i", 0.3984, 0.8008, 0.7996]], "relaxed_in": "r²SCAN", "starting_structure": "a calculated one from the Alexandria database"}, "values": {"magnetic_order": "ferromagnetic", "kind_of_order_is_decided_in_this_method": true, "net_moment_μB_per_formula_unit": 16.99, "magnetisation_T": 1.83, "site_moments_μB": {"Fe": 2.95, "Co1": 1.95, "Co2": 1.94, "Co3": 1.95, "Co4": 1.95, "Ni": 0.74}, "spin_polarisation_at_fermi_level_percent": -70, "list_of_orders": [{"order": "parallel spins", "energy_meV_per_magnetic_atom": 0}, {"order": "spins opposed in none of the Co2–Co3 pairs at 2.44 Å, none of the Co4–Co4 pairs at 2.45 Å, all of the Co1–Co4 pairs at 2.46 Å and none of the Co4–Fe pairs at 2.50 Å", "energy_meV_per_magnetic_atom": 106}, {"order": "Co opposed to Fe (spins opposed in none of the Co2–Co3 pairs at 2.44 Å, none of the Co4–Co4 pairs at 2.45 Å, none of the Co1–Co4 pairs at 2.46 Å and all of the Co4–Fe pairs at 2.50 Å)", "energy_meV_per_magnetic_atom": 129}, {"order": "spins opposed in all of the Co2–Co3 pairs at 2.44 Å, all of the Co4–Co4 pairs at 2.45 Å, none of the Co1–Co4 pairs at 2.46 Å and none of the Co4–Fe pairs at 2.50 Å", "energy_meV_per_magnetic_atom": 168}]}, "ground_state": {"method": "r²SCAN", "program": "dft", "energy_above_hull_meV_per_atom": 59}, "notes_on_the_results": {"notes": ["By their coarse meshes of k-points, the list's energies can be several meV off.", "The polarisation is averaged over about 0.1 eV, and is negative since it favours the minority spin.", "This is the lowest state found from 46 collinear starts. The list's distances and energies, per Fe or Co or Ni atom, are from rougher runs with fewer k-points, on the structure relaxed from parallel spins. The list leaves out further states, from +150 up."]}}